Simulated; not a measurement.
{"material": "amorphous SiO₂/largely crystalline HfO₂ with an oxide layer of 75% Be and 25% Ca", "family": "dipole layers between amorphous silica and largely crystalline hafnia", "design": {"dopant": "Be", "codopant": "Ca", "share": 25}, "added_cations_1e14_per_cm2": {"Be": 5.44, "Ca": 1.81}, "method": "Learned potentials made this structure. NEP89 quenched the two films, and PET-MAD relaxed them, and then, with every mass set to 25 u, melted the middle of the stack at 5000 K, held it at 3200 K for 4.5 ps, cooled it to 1400 K in 9 ps and then to 100 K, and relaxed it. r²SCAN at 500 eV (PAW, Γ point, dipole correction) then relaxed it for up to 12 steps, towards 0.12 eV/Å. Atoms tagged 0 stayed where the potentials put them, and those tagged 2 moved as one body. The undoped stacks' and crystalline oxides' values were calculated beforehand in the DFT code, with the same PAW files. A threshold shift is the vacuum step of a blank, which is the same stack with a layer of HfO₂, less this stack's.", "check_against_measurements": "This method missed its check: for six elements, differences between mean shifts were 0.32 V off, where 0.25 was allowed and predicting no change gives 0.44. That supports a large change's direction, and not its size. The other quantities are unchecked. No measured shift was compared for Be. No measured shift was compared for Ca.", "limits": "There is no silicon channel, gate metal or fixed charge, and the layer was put at the interface by hand. The potentials have no explicit long-range electrostatics. PET-MAD's energies favour large dipoles more than r²SCAN's do, so it probably exaggerates differences between layers. The slab's free faces can set its gap. The melt's height is fixed by an assumed volume for each oxide, which the added thickness mostly repeats.", "note": "This is one small glass. Its step scatters from glass to glass by 0.6 to 1.2 V, depending on the layer, so only the mean of many is a prediction. A state's shares are as the DFT code divides it among the atoms, and another division would give other shares.", "zero_of_the_shifts": "The blank only adds HfO₂ to HfO₂, which should shift nothing, yet its vacuum step lies 0.26 ± 0.05 V from that of the stack with no layer, for an unknown cause. So the zero of these shifts is unsure by about that much, and those from the blank were mostly more negative than the measured ones. This layer's mean shift is negative from the blank and positive from the stack with no layer, so the calculation doesn't show which way it moves a threshold.", "threshold_shift_of_all_cells_V": {"mean": -0.222, "standard_error": 0.069, "cells": 128, "mean_from_the_stack_with_no_layer": 0.042}, "r2SCAN": {"vacuum_step_hafnia_less_silica_eV": -0.457, "slab_gap_eV": 3.712, "highest_filled_state_shares": {"O": 0.95, "Si": 0.0, "Hf": 0.05, "Be": 0.0, "Ca": 0.0}, "lowest_empty_state_shares": {"O": 0.53, "Si": 0.45, "Hf": 0.0, "Be": 0.02, "Ca": 0.0}, "threshold_shift_V": -0.931, "largest_force_left_eV_per_angstrom": 0.84, "dopants": {"Be": {"effective_coordination_number": 2.97, "oxygen_bond_angstrom": 1.575, "share_of_its_oxygens_on_Si": 0.67, "share_of_its_oxygens_on_Hf": 0.47}, "Ca": {"effective_coordination_number": 5.47, "oxygen_bond_angstrom": 2.434, "share_of_its_oxygens_on_Si": 0.55, "share_of_its_oxygens_on_Hf": 0.55}}, "Si_O_Si_bridges": 42, "oxygens_on_one_Si": 12, "O_O_bonds": 0}, "structure_from_the_learned_potentials": {"cell_angstrom": [10.5, 10.5, 28.0], "elements": "O O O Si O O Si Si O O O O O O Si O O Si Si O O O Si O O Si Si Si Si O O O Si Si O O O O O O O O O Si O Si O O O O O O Si Si Si O Si O Si O Si O O Si O Si Si O O O O O O O Hf O O O Hf O O O Hf O O O O Hf Hf Hf O Hf Hf Hf O Hf Hf O Hf O Hf Hf O O O Hf Hf O O O O O Hf O O O Hf O O O Hf Hf O Hf O Hf Hf O O O O O O O O O Hf O O O O O O O O Be O O Be O Be O O Be O Be Ca Ca O Be", "tags": "0010101110110011100001100000111101010111100011001100110001111111000011002121222112111212221121211121112122122111121222122221211111122211222212121111111111111111", "positions_angstrom": [[1.993, 1.491, 8.967], [4.124, 2.274, 7.57], [2.812, 7.639, 12.016], [9.264, 4.665, 6.045], [1.325, 9.655, 12.469], [5.684, 2.677, 5.538], [4.577, 9.622, 9.611], [3.683, 3.724, 11.438], [8.187, 0.366, 10.523], [8.797, 4.752, 7.6], [5.24, 7.372, 12.746], [0.887, 5.745, 9.792], [2.145, 7.383, 8.03], [10.11, 0.345, 8.722], [6.576, 4.858, 11.019], [0.305, 7.978, 14.447], [3.516, 3.418, 9.852], [0.971, 0.713, 7.959], [4.201, 2.12, 5.964], [4.209, 0.537, 5.602], [8.827, 8.846, 6.055], [3.915, 2.479, 12.38], [8.575, 0.724, 9.032], [0.707, 1.694, 6.676], [6.186, 9.282, 6.034], [2.077, 8.446, 6.797], [9.853, 7.606, 6.365], [4.667, 9.713, 6.423], [6.895, 1.368, 14.034], [3.381, 6.018, 14.04], [7.669, 3.942, 11.758], [6.746, 4.592, 9.389], [0.854, 7.152, 8.994], [6.811, 0.001, 11.293], [7.365, 2.613, 7.669], [5.04, 4.675, 11.493], [4.688, 10.034, 8.011], [5.209, 8.166, 10.061], [0.348, 6.256, 12.344], [0.92, 8.294, 10.175], [6.642, 0.148, 15.075], [10.065, 7.369, 7.991], [2.804, 2.816, 5.391], [7.881, 3.848, 8.587], [3.104, 9.669, 10.311], [0.661, 9.552, 13.967], [1.689, 9.894, 7.402], [1.978, 3.761, 7.668], [10.333, 3.851, 11.29], [6.965, 6.43, 11.112], [3.549, 8.567, 6.122], [7.71, 10.076, 8.058], [3.74, 7.476, 13.36], [0.83, 5.086, 11.305], [2.926, 2.761, 8.537], [8.186, 3.61, 5.372], [1.425, 3.113, 6.283], [5.555, 0.215, 10.307], [10.389, 6.415, 13.904], [1.599, 10.063, 15.24], [6.048, 7.712, 11.4], [9.707, 10.264, 13.948], [6.635, 0.988, 12.506], [2.034, 8.83, 11.244], [9.304, 6.249, 5.629], [7.235, 2.443, 6.047], [7.643, 9.903, 6.448], [7.726, 0.898, 5.756], [8.682, 2.652, 9.54], [2.321, 4.598, 11.855], [0.268, 4.088, 5.712], [0.856, 7.983, 5.814], [8.3, 4.901, 22.575], [9.55, 8.392, 18.933], [1.756, 3.148, 22.199], [9.567, 6.748, 16.94], [8.298, 1.402, 22.571], [0.285, 10.149, 20.814], [9.671, 8.398, 21.1], [4.102, 1.413, 19.024], [5.734, 2.412, 14.526], [0.283, 3.15, 20.812], [5.562, 8.446, 17.457], [0.478, 2.021, 14.449], [9.509, 4.956, 18.935], [3.008, 10.156, 20.616], [4.183, 8.446, 19.006], [1.757, 10.149, 22.201], [1.757, 6.648, 22.195], [7.008, 6.649, 22.203], [5.621, 4.942, 15.304], [2.784, 3.133, 18.471], [4.423, 8.401, 21.098], [3.007, 10.247, 18.507], [3.051, 8.401, 22.567], [8.236, 10.074, 18.453], [8.119, 6.764, 18.392], [6.946, 8.351, 18.949], [7.004, 3.148, 22.2], [1.525, 3.492, 16.824], [8.281, 3.304, 18.31], [0.317, 5.05, 17.173], [0.608, 1.4, 22.627], [3.683, 8.686, 14.374], [3.051, 4.898, 22.566], [9.671, 1.399, 21.1], [1.957, 1.966, 15.602], [5.86, 8.403, 22.628], [5.533, 3.148, 20.81], [4.099, 9.927, 16.752], [9.03, 1.43, 18.838], [3.15, 3.67, 14.562], [5.383, 1.272, 16.421], [3.01, 6.651, 20.612], [4.485, 6.616, 17.239], [5.536, 6.651, 20.813], [4.418, 1.398, 21.1], [0.61, 4.902, 22.625], [1.942, 1.189, 17.61], [8.259, 10.149, 20.616], [7.006, 10.149, 22.2], [9.669, 4.9, 21.1], [8.301, 8.399, 22.573], [5.398, 4.633, 17.245], [0.61, 8.396, 22.626], [2.876, 6.66, 18.47], [0.257, 8.361, 17.126], [6.629, 2.756, 17.245], [1.683, 4.958, 18.759], [1.582, 6.719, 16.913], [7.052, 7.445, 16.62], [8.258, 6.649, 20.617], [0.285, 6.648, 20.806], [5.859, 4.899, 22.624], [6.436, 10.449, 17.642], [4.151, 4.756, 18.929], [4.422, 4.899, 21.096], [5.857, 1.398, 22.626], [3.004, 3.145, 20.613], [3.05, 1.401, 22.576], [6.996, 5.057, 18.373], [8.255, 3.153, 20.616], [1.707, 8.682, 18.457], [5.537, 10.15, 20.807], [0.774, 5.294, 14.72], [9.676, 1.317, 14.198], [9.179, 3.866, 16.64], [8.816, 6.336, 14.143], [4.16, 2.37, 13.897], [4.129, 2.982, 16.956], [2.202, 4.904, 14.159], [9.245, 9.65, 16.742], [8.332, 2.077, 14.175], [3.286, 9.928, 15.174], [3.701, 1.066, 14.914], [8.945, 3.385, 11.063], [8.145, 8.578, 14.897], [7.847, 4.327, 14.649], [6.994, 8.977, 11.806], [4.276, 4.863, 14.633]]}, "structure_after_r2SCAN": {"cell_angstrom": [10.5, 10.5, 28.0], "elements": "O O O Si O O Si Si O O O O O O Si O O Si Si O O O Si O O Si Si Si Si O O O Si Si O O O O O O O O O Si O Si O O O O O O Si Si Si O Si O Si O Si O O Si O Si Si O O O O O O O Hf O O O Hf O O O Hf O O O O Hf Hf Hf O Hf Hf Hf O Hf Hf O Hf O Hf Hf O O O Hf Hf O O O O O Hf O O O Hf O O O Hf Hf O Hf O Hf Hf O O O O O O O O O Hf O O O O O O O O Be O O Be O Be O O Be O Be Ca Ca O Be", "tags": "0010101110110011100001100000111101010111100011001100110001111111000011002121222112111212221121211121112122122111121222122221211111122211222212121111111111111111", "positions_angstrom": [[1.993, 1.491, 8.967], [4.124, 2.274, 7.57], [2.743, 7.844, 12.063], [9.264, 4.665, 6.045], [1.305, 9.958, 12.236], [5.684, 2.677, 5.538], [4.619, 9.628, 9.595], [3.683, 3.788, 11.366], [8.173, 0.5, 10.532], [8.797, 4.752, 7.6], [5.23, 7.607, 12.7], [0.904, 5.674, 9.625], [2.145, 7.383, 8.03], [10.11, 0.345, 8.722], [6.61, 4.841, 11.028], [0.048, 8.115, 13.797], [3.565, 3.48, 9.782], [0.971, 0.713, 7.959], [4.201, 2.12, 5.964], [4.209, 0.537, 5.602], [8.827, 8.846, 6.055], [3.872, 2.498, 12.241], [8.573, 0.764, 9.018], [0.707, 1.694, 6.676], [6.186, 9.282, 6.034], [2.077, 8.446, 6.797], [9.853, 7.606, 6.365], [4.667, 9.713, 6.423], [6.644, 1.182, 14.227], [3.411, 6.349, 14.024], [7.736, 3.906, 11.711], [6.753, 4.587, 9.397], [0.854, 7.152, 8.994], [6.84, -0.001, 11.321], [7.365, 2.613, 7.669], [5.07, 4.688, 11.503], [4.688, 10.034, 8.011], [5.256, 8.167, 10.007], [0.172, 6.211, 12.0], [0.915, 8.298, 10.153], [6.259, -0.042, 15.204], [10.065, 7.369, 7.991], [2.804, 2.816, 5.391], [7.881, 3.848, 8.587], [3.123, 9.695, 10.205], [0.501, 9.689, 13.644], [1.689, 9.894, 7.402], [1.978, 3.761, 7.668], [10.424, 3.726, 11.175], [6.968, 6.412, 11.141], [3.549, 8.567, 6.122], [7.71, 10.076, 8.058], [3.756, 7.803, 13.349], [0.838, 5.02, 11.128], [2.926, 2.761, 8.537], [8.186, 3.61, 5.372], [1.425, 3.113, 6.283], [5.584, 0.204, 10.33], [10.248, 6.516, 13.53], [1.315, 9.971, 15.063], [6.097, 7.739, 11.353], [9.574, 10.432, 13.645], [6.569, 0.837, 12.649], [2.017, 8.964, 11.157], [9.304, 6.249, 5.629], [7.235, 2.443, 6.047], [7.643, 9.903, 6.448], [7.726, 0.898, 5.756], [8.721, 2.664, 9.486], [2.352, 4.721, 11.71], [0.268, 4.088, 5.712], [0.856, 7.983, 5.814], [8.393, 5.674, 22.243], [9.62, 9.13, 18.644], [1.849, 3.921, 21.867], [9.55, 7.487, 16.556], [8.391, 2.174, 22.239], [0.377, 10.922, 20.482], [9.764, 9.171, 20.768], [4.22, 2.126, 18.54], [5.548, 2.4, 14.516], [0.375, 3.923, 20.48], [5.652, 9.273, 16.974], [0.169, 2.256, 14.46], [9.581, 5.714, 18.611], [3.1, 10.929, 20.284], [4.317, 9.203, 18.646], [1.85, 10.922, 21.869], [1.85, 7.42, 21.863], [7.1, 7.421, 21.871], [5.702, 5.268, 14.927], [2.83, 4.024, 18.171], [4.516, 9.174, 20.765], [2.957, 10.917, 18.233], [3.144, 9.174, 22.235], [8.327, 10.826, 18.142], [8.16, 7.489, 18.085], [7.037, 9.127, 18.484], [7.096, 3.921, 21.868], [1.55, 4.23, 16.594], [8.329, 4.017, 18.048], [0.315, 5.783, 16.874], [0.701, 2.173, 22.295], [3.74, 9.044, 14.318], [3.144, 5.671, 22.234], [9.763, 2.172, 20.768], [1.775, 2.635, 15.372], [5.952, 9.175, 22.296], [5.626, 3.921, 20.477], [3.992, 10.593, 16.55], [9.166, 2.175, 18.545], [3.092, 3.993, 14.295], [5.251, 2.088, 16.68], [3.102, 7.423, 20.279], [4.461, 7.401, 16.829], [5.628, 7.423, 20.481], [4.511, 2.171, 20.768], [0.703, 5.674, 22.293], [1.924, 1.863, 17.313], [8.351, 10.922, 20.284], [7.099, 10.922, 21.868], [9.762, 5.672, 20.768], [8.394, 9.172, 22.241], [5.506, 5.598, 16.914], [0.703, 9.169, 22.294], [2.918, 7.458, 18.128], [0.297, 9.075, 16.786], [6.68, 3.491, 17.01], [1.733, 5.762, 18.478], [1.574, 7.421, 16.576], [6.926, 7.782, 16.365], [8.35, 7.422, 20.285], [0.378, 7.421, 20.474], [5.951, 5.672, 22.292], [6.458, 11.337, 17.645], [4.219, 5.591, 18.615], [4.515, 5.672, 20.763], [5.95, 2.171, 22.294], [3.097, 3.917, 20.28], [3.142, 2.173, 22.243], [7.054, 5.766, 18.178], [8.348, 3.925, 20.284], [1.746, 9.331, 18.178], [5.63, 10.923, 20.475], [0.781, 5.637, 14.467], [9.454, 1.334, 14.318], [9.235, 4.494, 16.383], [8.71, 6.3, 13.894], [4.044, 2.421, 13.758], [4.188, 3.913, 16.709], [2.239, 5.32, 14.047], [9.149, 10.223, 16.411], [8.052, 1.94, 14.494], [3.241, 10.36, 14.993], [3.216, 1.413, 14.651], [9.004, 3.321, 10.995], [8.181, 8.494, 14.63], [7.802, 4.274, 14.463], [7.147, 8.941, 11.692], [4.312, 5.086, 14.366]]}, "run_times": ["melt and quench of 2 cells with the learned potential PET-MAD, 64 runs (160 atoms): 3,147 to 11,234 s each on 4 vCPUs (AMD EPYC, Intel Xeon).", "r²SCAN relaxation, 128 runs (160 atoms): 100 to 1,109 s each on 16 vCPUs (AMD EPYC, Intel Xeon).", "HSE06 single point, 4 runs (160 atoms): 388 to 697 s each on 16 vCPUs (AMD EPYC, Intel Xeon)."]}